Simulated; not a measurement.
{"formula": "Er3CrS6", "space_group": "Pnnm", "property": "lattice thermal conductivity", "of": {"temperature_K": 300}, "method": {"name": "the phonons' Boltzmann equation with three-phonon, four-phonon and isotope scattering but none by spins, and wave-like tunnelling between branches, on forces from r²SCAN", "program": "Our DFT code, phono3py 4.13 and FourPhonon 1.3, with our own scripts for the force constants", "known_error": "In our test of r²SCAN near 300 K on 44 crystals that are bonded in three dimensions, it lay typically 13% above single crystals' measured values and 50% above polycrystals', and one in ten was off by a factor of 2. None of those was a metal or a magnet, or held hydrogen."}, "notes": ["The conductivity is a mean over directions, for the perfect lattice as it is at 0 K, whether or not that survives to this temperature.", "The force constants were fitted to the forces in 36 randomly displaced supercells, with Born charges found by perturbation theory in our DFT code with PBEsol+U, on the crystal as relaxed in that, with a U of 2.8 eV on Cr.", "The forces are those of the ferromagnetic state that was calculated, at 0 K. Heat that the spins carry is left out, and so is their scattering of phonons. That scattering would lower the lattice's part, above all where the spins are disordered. In our test at 300 K, MnF₂, MnO and MnTe, and NiO and Fe₂O₃ with a U, came out at 0.7 to 1.4 times their measured conductivities, but Cr₂O₃ at 3.4 times.", "The strongest bonds set the cubic forces' share, which says little of a loosely held atom.", "The carriers' medians are weighted by the heat that each mode carries, and that of the free path needn't be the product of the other two. These medians follow whichever modes still carry the heat, so more scattering can raise them.", "The carriers' speed along a direction is only its part that way, and the figures that name no direction are of the mean.", "Branches are counted from the lowest at each wavevector.", "The phonons' mesh has 117 wavevectors, and a listed mode's share of the heat is that of all its equivalent wavevectors together. The modes nearest Γ also stand for the longer waves that the mesh misses, so their shares, and those of the lowest frequencies, depend on the mesh.", "Tunnelling between branches is in the conductivity, and is left out of the shares of the heat and of the medians.", "The 4f levels of Er, which scatter phonons and hold heat in a real crystal, are left out.", "An element's sites are numbered in the order in which the structure lists them.", "The heat capacity and the diffusivity too are the vibrations' alone.", "Wavevectors q are in the reciprocal axes of the conventional cell.", "Our tests of these vibrations against measurement had no crystal with a partly filled 4f shell in the core.", "The remaining notes are on the crystal's structure and ground state.", "Er is calculated as trivalent, with its 4f electrons held in the core, so their moment and levels are left out. Its PAW file is pslibrary's, regenerated with an added f projector that was set by agreement with VASP.", "r²SCAN can choose the wrong magnetic order, or give one to a crystal that really has none."], "caution": "The crystal's structure or ground state is in some doubt; see the notes after the results.", "structure": {"cell": {"a": 13.188, "b": 15.859, "c": 3.729}, "sites": [["Er", "4g", 0.2441, 0.0993, 0], ["Er", "4g", 0.3175, 0.8526, 0], ["Er", "4g", 0.4518, 0.2785, 0], ["Cr", "2a", 0, 0, 0], ["Cr", "2c", 0, 0.5, 0], ["S", "4g", 0.1049, 0.2474, 0], ["S", "4g", 0.119, 0.8902, 0], ["S", "4g", 0.1815, 0.4799, 0], ["S", "4g", 0.1879, 0.7103, 0], ["S", "4g", 0.4162, 0.576, 0], ["S", "4g", 0.4792, 0.0984, 0]], "relaxed_in": "r²SCAN", "starting_structure": "a measured one from the Crystallography Open Database"}, "values": {"conductivity_W_per_m_K": 2.6, "conductivity_by_axis_W_per_m_K": {"a": 1.3, "b": 1.7, "c": 4.9}, "isotopically_pure_conductivity_W_per_m_K": 2.7, "conductivity_in_100_nm_grains_W_per_m_K": 1.9, "conductivity_by_axis_within_one_100_nm_grain_W_per_m_K": {"a": 1.0, "b": 1.1, "c": 3.7}, "frequency_below_which_heat_is_carried_in_100_nm_grains_cm-1": {"50%": 71, "90%": 163}, "percent_of_heat_by_the_lowest_three_branches_in_100_nm_grains": 33, "lattice_thermal_diffusivity_mm2_per_s": 1.4, "isochoric_heat_capacity_MJ_per_m3_K": 1.94, "heat_carriers": {"median_free_path_nm": 23, "median_speed_km_per_s": 2.3, "median_lifetime_ps": 10, "percent_of_heat_capacity_that_carries_half_the_heat": 0.9}, "heat_carriers_along_the_best_direction": {"median_speed_km_per_s": 1.8, "median_lifetime_ps": 7.8, "percent_of_heat_capacity_that_carries_half_the_heat": 1.4}, "heat_carriers_along_the_worst_direction": {"median_speed_km_per_s": 1.6, "median_lifetime_ps": 14, "percent_of_heat_capacity_that_carries_half_the_heat": 0.27}, "frequency_below_which_heat_is_carried_cm-1": {"50%": 51, "90%": 146}, "percent_of_heat_by_frequency_cm-1": {"0 to 20": 2, "20 to 40": 36, "40 to 60": 18, "60 to 80": 12, "80 to 100": 7, "100 to 120": 7, "120 to 140": 5, "140 to 160": 4, "160 to 180": 3, "180 to 200": 1, "over 200": 4}, "percent_of_heat_by_branch": {"1": 15, "2": 18, "3": 13, "4": 3, "5": 5, "6": 1, "7 to 120": 44}, "modes_that_carry_the_most_heat": [{"branch": 3, "at": "q = (0, 0, 1/13)", "equivalent_wavevectors": 2, "frequency_cm-1": 37, "speed_km_per_s": 5.2, "lifetime_ps": 46, "percent_of_heat": 7.9}, {"branch": 2, "at": "q = (0, 1/3, 1/13)", "equivalent_wavevectors": 4, "frequency_cm-1": 28, "speed_km_per_s": 2.6, "lifetime_ps": 57, "percent_of_heat": 4.4}, {"branch": 5, "at": "q = (0, 1/3, 1/13)", "equivalent_wavevectors": 4, "frequency_cm-1": 51, "speed_km_per_s": 4.2, "lifetime_ps": 14, "percent_of_heat": 2.9}, {"branch": 1, "at": "q = (0, 1/3, 0)", "equivalent_wavevectors": 2, "frequency_cm-1": 19, "speed_km_per_s": 2.6, "lifetime_ps": 51, "percent_of_heat": 2.5}, {"branch": 2, "at": "q = (0, 1/3, 0)", "equivalent_wavevectors": 2, "frequency_cm-1": 21, "speed_km_per_s": 3.0, "lifetime_ps": 35, "percent_of_heat": 2.2}, {"branch": 2, "at": "q = (1/3, 1/3, 1/13)", "equivalent_wavevectors": 8, "frequency_cm-1": 37, "speed_km_per_s": 2.1, "lifetime_ps": 21, "percent_of_heat": 2.1}, {"branch": 3, "at": "q = (0, 1/3, 0)", "equivalent_wavevectors": 2, "frequency_cm-1": 32, "speed_km_per_s": 2.7, "lifetime_ps": 41, "percent_of_heat": 2.0}, {"branch": 1, "at": "q = (0, 1/3, 1/13)", "equivalent_wavevectors": 4, "frequency_cm-1": 27, "speed_km_per_s": 2.6, "lifetime_ps": 26, "percent_of_heat": 2.0}], "heat_capacity_weighted_anharmonic_linewidth_percent_of_frequency": 1.6, "cubic_forces_at_classical_thermal_displacements_percent_of_harmonic": 15, "four_phonon_percent_of_heat_carrying_phonons_scattering": 8, "tunnelling_percent_of_conductivity": 9}, "ground_state": {"method": "r²SCAN", "program": "our DFT code", "energy_above_hull_meV_per_atom": 8, "magnetic_order_without_4f_moments": "ferromagnetic", "kind_of_order_is_decided_in_this_method": false}, "notes_on_the_results": {"notes": ["The conductivity would be 9% higher without four-phonon scattering, and 1% lower in the relaxation-time approximation.", "Our own correction for the longest sound waves, which phono3py's mesh samples poorly, gives 14% of the conductivity.", "The grains' walls are taken to scatter every phonon. The conductivity in grains includes 0.25 W/(m K) of tunnelling, which was calculated again with the walls' scattering added to the modes' widths. The values by axis within one grain include tunnelling.", "Tunnelling isn't calculated again for the mean values without four-phonon scattering and with one isotope of each element, but is held at 0.25 W/(m K).", "By the fitted force constants, the lowest optical mode at Γ is 46 cm⁻¹, moving the atoms mostly along b, with 76% of its kinetic energy on Er (48% on Er3 and 24% on Er1) and 20% on S; and the lowest mode of the waves that double the cell, at q = (0, 1/2, 0), is 28 cm⁻¹, moving the atoms mostly along a, with 71% of its kinetic energy on Er (27% on Er1 and 23% on Er3) and 23% on S. Under 40 cm⁻¹ the fit can be off by tens of cm⁻¹, and can hide a weak instability. A mode can be low because its atoms are heavy, so these shares needn't show which atom is held most loosely.", "A separate calculation of its harmonic spectrum, by frozen waves, found no imaginary mode at its own wavevectors.", "The remaining notes are on the crystal's structure and ground state.", "The magnetic order is undecided, since the lowest states are too close to rank with confidence.", "The gap depends on the order: in r²SCAN and on the same k-points, another state, with opposed spins and no net moment, has a gap that is 0.09 eV wider.", "Without a U, the gap in r²SCAN of a compound with moments on an open d shell can be several times too narrow."]}, "run_times": {"this_property": ["Drawing of randomly displaced supercells: 3 s on 4 vCPUs (AMD EPYC).", "Our DFT code, r²SCAN single point, 40 runs (spin-polarised): from 83 s (120 atoms, 4 k-points) to 9.4 min (200 atoms, 2×2×2 k-mesh) on 16 vCPUs, summing to 2.0 h.", "Our DFT code, PBEsol+U single point, 6 runs (40 atoms, 12 k-points, spin-polarised): 2.8 to 4.2 min each on 4 vCPUs (Intel Xeon), summing to 21 min.", "Our DFT code, PBEsol+U single point, 2 runs (40 atoms, spin-polarised): 87 s (60 k-points) and 2.2 min (64 k-points) on 16 vCPUs (Intel Xeon).", "Our DFT code, PBEsol+U search for the lowest filling of the orbitals (40 atoms, 4 k-points, spin-polarised, light settings): 1.8 min on 4 vCPUs (Intel Xeon).", "Our DFT code, PBEsol+U relaxation (40 atoms, 28 k-points, spin-polarised, 9 steps): 12 min on 16 vCPUs (Intel Xeon).", "Our DFT code, PBEsol+U single point with band energies, 2 runs (40 atoms, 60 k-points, spin-polarised): 97 s (bands at 4 k-points) and 13 min (bands at 74 k-points) on 16 vCPUs (Intel Xeon).", "Our DFT code, PBEsol+U DFPT permittivity and Born charges with their ground state (40 atoms, 60 k-points, 720-point k-mesh for the field's response in a reduced basis, spin-polarised): 49 min on 32 vCPUs (Intel Xeon).", "phono3py and FourPhonon, phonon Boltzmann transport with three-phonon scattering and randomly sampled four-phonon processes, after a fit of force constants to given forces (40 atoms, 117 three-phonon q-points): 9.1 min on 16 vCPUs (AMD EPYC).", "Together these used 70 vCPU-hours."]}}